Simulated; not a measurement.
{"material": "amorphous Zr₉₀Ge₅Hf₅ oxide", "nominal_atomic_percent": {"Ge": 1.67, "Hf": 1.67, "O": 66.67, "Zr": 30.0}, "how_its_cells_were_made": "The learned potential PET-MAD-S 1.6 cooled 6 melts of about 100 atoms (starting temperature 3700 to 4100 K) at 81 to 250 K/ps, with its pressure corrected to DFT's, to 45% of their starting temperature, and then to 300 K in a few ps. VASP, in r²SCAN+rVV10 without spin, then relaxed each glass's atoms and volume at 0 K. Springs kept the hot anions from pairing. So fast a quench leaves more disorder than a real glass has, and the composition may really crystallise or unmix.", "cell": "Number 2 of 6. One cell's values scatter about the glass's.", "atoms_in_the_cell": {"Ge": 1, "Hf": 2, "O": 66, "Zr": 30}, "structure": {"method": "A learned potential's quench, last relaxed in r²SCAN+rVV10 by our DFT code.", "cubic_cell_side_angstrom": 10.631, "positions_angstrom": {"Ge": [[5.01, 7.23, 6.95]], "Hf": [[0.36, 4.2, 8.91], [5.99, 4.85, 1.04]], "O": [[1.7, 2.6, 9.34], [2.27, 4.02, 7.43], [10.58, 6.72, 10.6], [8.67, 3.58, 4.37], [3.3, 0.15, 0.04], [10.01, 0.79, 0.5], [1.14, 4.47, 4.97], [6.05, 9.76, 3.42], [1.38, 8.1, 2.82], [1.3, 0.41, 8.13], [3.45, 5.62, 4.73], [0.1, 9.48, 6.48], [3.58, 0.49, 2.88], [4.38, 2.62, 7.88], [8.29, 0.84, 4.13], [6.15, 6.5, 5.91], [10.63, 2.55, 2.88], [3.91, 5.97, 7.63], [8.33, 8.27, 6.15], [1.29, 7.57, 7.92], [5.78, 8.09, 8.28], [0.92, 0.07, 3.01], [0.91, 7.28, 5.35], [8.0, 4.76, 0.34], [3.24, 8.78, 8.99], [6.09, 4.09, 4.83], [3.75, 8.45, 3.42], [8.88, 7.79, 8.56], [8.97, 5.71, 5.8], [5.99, 9.66, 6.04], [1.96, 1.83, 1.16], [7.97, 10.21, 1.69], [5.4, 2.8, 2.53], [9.54, 9.24, 3.66], [9.08, 10.51, 8.81], [1.47, 5.57, 2.09], [3.97, 3.63, 0.29], [3.7, 8.17, 6.18], [2.34, 10.22, 5.23], [0.3, 5.39, 7.21], [7.27, 7.55, 3.55], [5.76, 0.9, 0.3], [2.1, 5.25, 9.81], [5.58, 1.38, 4.91], [3.14, 2.46, 5.22], [1.26, 9.25, 0.28], [0.58, 1.79, 5.68], [3.04, 7.39, 0.93], [7.07, 2.84, 7.1], [8.13, 2.19, 1.96], [5.84, 4.65, 9.44], [10.59, 3.9, 0.33], [6.34, 0.2, 8.56], [8.11, 0.2, 6.5], [2.81, 3.31, 2.78], [6.41, 6.73, 0.65], [7.08, 9.11, 10.16], [4.89, 9.08, 1.03], [7.21, 4.6, 2.65], [9.08, 5.19, 8.8], [8.72, 7.78, 1.24], [8.02, 2.34, 9.8], [9.52, 5.69, 2.97], [4.59, 5.4, 2.44], [9.97, 2.85, 7.68], [3.81, 0.31, 7.15]], "Zr": [[2.12, 5.83, 6.28], [5.82, 1.32, 6.93], [4.46, 10.0, 4.67], [9.91, 0.72, 7.17], [1.71, 1.83, 3.74], [7.88, 0.5, 10.48], [7.05, 2.47, 3.78], [0.74, 9.17, 4.47], [1.9, 3.92, 0.98], [10.45, 7.07, 2.0], [7.54, 9.23, 7.86], [9.93, 7.24, 6.88], [2.29, 9.33, 7.24], [2.9, 9.39, 1.68], [7.43, 5.74, 4.48], [9.17, 3.92, 1.96], [3.86, 4.28, 8.89], [6.76, 8.54, 1.77], [9.56, 0.61, 2.54], [1.8, 7.46, 9.95], [4.98, 9.72, 9.76], [4.21, 1.71, 1.27], [7.6, 3.82, 8.74], [1.19, 0.71, 10.29], [7.65, 9.56, 4.68], [8.36, 6.73, 10.23], [4.27, 3.83, 4.13], [10.13, 3.9, 5.73], [3.06, 6.59, 2.91], [2.48, 1.96, 7.12]]}}, "density": {"method": "The volume that VASP's r²SCAN+rVV10 gave after the learned potential's quench.", "known_error": "It was 4% from the measured density (root mean square) in 45 oxide glasses and dense films.", "g_per_cm3": 5.83}, "thermal_conductivity": {"method": "Calculated by the harmonic theory of Allen and Feldman, in r²SCAN+rVV10 without spin, by our plane-wave PAW DFT code. That relaxed the cell's atoms again at its volume, to 0.003 eV/Å, and found its force constants by perturbation theory, at 500 eV and Γ. They were interpolated to 4×4×4 wavevectors, with the long-ranged forces of the Born charges. A mode's diffusivity sums its couplings to the others by the heat flux, and we gave that sum's delta function a Gaussian's standard deviation of 1.1 meV, which is four spacings of the lower half of the modes. The modes have Bose–Einstein statistics, and the structure is frozen at every temperature. Anharmonicity, the long free paths of sound waves, any electrons' heat and a film's interfaces are left out.", "known_error": "It usually reads low, and it failed its check on films. For about 55 bulk oxide glasses at room temperature, it gave a median 0.8 of the measured value, and 0.65 to 1.1 for eight in ten. About a quarter of those were measured as diffusivities, which we multiplied by our own heat capacities. For 19 oxide and nitride films the median was 0.8 too, but that range was 0.5 to 1.6, and it predicted the changes between one laboratory's films no better than assuming none. In–Zn and In–Ga–Zn oxides read 0.45 to 0.75, and no oxide of Hf or Zr could be checked. Other temperatures are nearly unchecked, and the cold values can be much lower still, as Si₃N₄'s was at 100 K.", "at_300_k_w_per_m_k": 1.1, "along_x_y_and_z_at_300_k_w_per_m_k": [1.13, 1.09, 1.09], "by_temperature_w_per_m_k": {"100 K": 0.525, "150 K": 0.752, "200 K": 0.912, "250 K": 1.02, "300 K": 1.1, "400 K": 1.2, "500 K": 1.25, "600 K": 1.28}}, "dielectric_response": {"method": "Perturbation theory in r²SCAN+rVV10 by our DFT code, on a shifted 2×2×2 mesh, with the ions' part from the harmonic modes at Γ. One soft mode can dominate that part in a cell.", "known_error": "These weren't themselves checked against measurements. In 356 oxide cells both constants were a median 2% above those of a method in VASP, whose static constant erred by about 25% against measured oxides. That one was 1.6 to 1.8 times too high for five of nine films with much La or Zr, and only 0.4 to 0.6 of the four highest measured constants, those of Nb₂O₅, SrTa₂O₆, LaLuO₃ and a bismuth borate.", "electronic_dielectric_constant": 4.8, "static_dielectric_constant": 26.6, "mean_born_charges_e": {"Ge": 3.98, "Hf": 5.12, "O": -2.58, "Zr": 5.2}}, "notes_on_the_results": {"remarks": ["1 of the 6 melts showed Bragg peaks at first, and ended amorphous only when cooled again, faster."]}, "run_times": ["r²SCAN+rVV10 relaxation, perturbation theory with a field and Allen–Feldman sums in our DFT code (99 atoms): 539 s on 16 vCPUs (AMD EPYC)."]}